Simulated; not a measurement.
{"material": "amorphous SiO₂/largely crystalline HfO₂ with an oxide layer of 50% Be and 50% In", "family": "dipole layers between amorphous silica and largely crystalline hafnia", "design": {"dopant": "Be", "codopant": "In", "share": 50}, "added_cations_1e14_per_cm2": {"Be": 3.63, "In": 3.63}, "method": "Learned potentials made this structure. NEP89 quenched the two films, and PET-MAD relaxed them, and then, with every mass set to 25 u, melted the middle of the stack at 5000 K, held it at 3200 K for 4.5 ps, cooled it to 1400 K in 9 ps and then to 100 K, and relaxed it. r²SCAN at 500 eV (PAW, Γ point, dipole correction) then relaxed it for up to 12 steps, towards 0.12 eV/Å. Atoms tagged 0 stayed where the potentials put them, and those tagged 2 moved as one body. The undoped stacks' and crystalline oxides' values were calculated beforehand in the DFT code, with the same PAW files. A threshold shift is the vacuum step of a blank, which is the same stack with a layer of HfO₂, less this stack's.", "check_against_measurements": "This method missed its check: for six elements, differences between mean shifts were 0.32 V off, where 0.25 was allowed and predicting no change gives 0.44. That supports a large change's direction, and not its size. The other quantities are unchecked. No measured shift was compared for Be. No measured shift was compared for In.", "limits": "There is no silicon channel, gate metal or fixed charge, and the layer was put at the interface by hand. The potentials have no explicit long-range electrostatics. PET-MAD's energies favour large dipoles more than r²SCAN's do, so it probably exaggerates differences between layers. The slab's free faces can set its gap. The melt's height is fixed by an assumed volume for each oxide, which the added thickness mostly repeats.", "note": "This is one small glass. Its step scatters from glass to glass by 0.6 to 1.2 V, depending on the layer, so only the mean of many is a prediction. A state's shares are as the DFT code divides it among the atoms, and another division would give other shares.", "zero_of_the_shifts": "The blank only adds HfO₂ to HfO₂, which should shift nothing, yet its vacuum step lies 0.26 ± 0.05 V from that of the stack with no layer, for an unknown cause. So the zero of these shifts is unsure by about that much, and those from the blank were mostly more negative than the measured ones. This layer's mean shift is negative from the blank and positive from the stack with no layer, so the calculation doesn't show which way it moves a threshold.", "threshold_shift_of_all_cells_V": {"mean": -0.078, "standard_error": 0.077, "cells": 125, "mean_from_the_stack_with_no_layer": 0.182}, "r2SCAN": {"vacuum_step_hafnia_less_silica_eV": -0.524, "slab_gap_eV": 3.537, "highest_filled_state_shares": {"O": 0.95, "Si": 0.0, "Hf": 0.05, "In": 0.0, "Be": 0.0}, "lowest_empty_state_shares": {"O": 0.53, "Si": 0.01, "Hf": 0.14, "In": 0.3, "Be": 0.02}, "threshold_shift_V": -0.904, "largest_force_left_eV_per_angstrom": 0.08, "dopants": {"Be": {"effective_coordination_number": 3.18, "oxygen_bond_angstrom": 1.553, "share_of_its_oxygens_on_Si": 0.33, "share_of_its_oxygens_on_Hf": 0.58}, "In": {"effective_coordination_number": 4.71, "oxygen_bond_angstrom": 2.137, "share_of_its_oxygens_on_Si": 0.12, "share_of_its_oxygens_on_Hf": 0.76}}, "Si_O_Si_bridges": 44, "oxygens_on_one_Si": 7, "O_O_bonds": 0}, "structure_from_the_learned_potentials": {"cell_angstrom": [10.5, 10.5, 28.0], "elements": "O Si Si Si O O O Si O O O Si Si O Si O Si Si Si O Si O O Si O O O Si Si O O O O O Si O O Si O O Si O O O O Si O O Si O O O O Si O Si O O O Si Si O O Si O O O O O O O O O O O O O O O Hf O O O Hf O O O Hf O O Hf O Hf O O O O Hf O O O Hf O O Hf O O Hf Hf Hf O O O Hf O Hf O O O O O Hf Hf Hf Hf O O O Hf Hf O O Hf O O O Hf Hf Hf O Hf O O O O O In O In Be In O O O O In Be O O O Be Be", "tags": "001111000001101110010001101001100011101001111100110101001111100011011110122121111112121212212111211222211221211221212212121221111222122211212221111111111111111111", "positions_angstrom": [[3.377, 3.662, 5.734], [4.443, 4.417, 6.718], [7.207, 6.61, 8.882], [4.341, 2.008, 11.558], [5.17, 6.255, 15.007], [1.048, 6.223, 11.984], [4.053, 10.207, 8.182], [3.452, 9.07, 7.179], [10.32, 10.194, 5.547], [0.429, 7.787, 6.83], [9.6, 4.135, 7.045], [4.398, 8.764, 11.955], [5.045, 10.305, 9.486], [0.727, 4.237, 5.09], [4.944, 5.153, 13.803], [4.534, 1.116, 10.223], [10.114, 6.954, 12.383], [1.226, 7.245, 8.179], [0.24, 4.218, 8.164], [3.584, 5.513, 12.923], [5.361, 7.169, 6.662], [0.87, 9.965, 8.002], [9.397, 2.346, 5.056], [9.571, 8.395, 9.915], [0.893, 1.16, 9.824], [4.699, 8.564, 6.275], [8.693, 1.867, 9.71], [9.644, 3.925, 5.458], [10.428, 0.563, 8.677], [3.923, 10.203, 12.511], [9.264, 10.059, 9.534], [4.219, 6.012, 6.595], [7.773, 5.666, 7.689], [6.551, 6.678, 5.67], [1.471, 2.269, 10.892], [4.503, 3.514, 10.878], [9.941, 4.062, 9.545], [0.819, 9.331, 6.502], [5.448, 3.839, 18.061], [2.749, 7.837, 8.017], [1.814, 3.294, 5.936], [8.34, 7.728, 9.17], [2.682, 1.923, 11.919], [5.49, 1.891, 12.678], [6.284, 5.118, 12.817], [2.705, 6.29, 11.771], [6.019, 4.172, 6.325], [0.948, 5.666, 8.275], [7.858, 0.526, 10.136], [6.66, 0.084, 9.152], [9.992, 1.498, 7.424], [9.626, 8.244, 11.486], [1.41, 1.772, 5.526], [3.521, 4.183, 9.781], [2.364, 9.515, 6.051], [7.235, 5.285, 6.18], [3.045, 7.855, 11.756], [2.069, 3.447, 9.96], [0.515, 7.906, 9.464], [9.289, 3.094, 10.644], [7.464, 5.221, 11.727], [4.112, 3.984, 8.242], [5.928, 7.349, 8.19], [10.37, 1.303, 5.842], [6.953, 5.849, 10.295], [0.041, 2.685, 11.622], [1.483, 3.366, 7.534], [7.61, 0.55, 11.679], [5.012, 9.012, 10.446], [8.019, 3.692, 11.428], [3.175, 5.694, 10.303], [8.346, 4.826, 5.063], [7.787, 2.012, 14.067], [3.349, 5.329, 21.126], [10.348, 0.078, 21.123], [10.158, 9.674, 17.235], [6.848, 7.857, 20.936], [5.226, 6.494, 19.259], [8.839, 5.932, 12.254], [3.161, 8.364, 18.902], [4.976, 0.853, 15.711], [3.132, 4.681, 17.677], [9.941, 1.699, 17.057], [10.349, 3.855, 22.512], [5.177, 9.088, 19.062], [8.597, 2.562, 22.883], [8.619, 6.61, 19.315], [1.598, 1.192, 21.406], [0.873, 3.12, 14.847], [5.098, 7.814, 22.891], [3.349, 3.854, 22.508], [8.484, 3.936, 18.877], [5.1, 1.191, 21.406], [6.929, 6.394, 17.304], [1.583, 6.946, 19.289], [1.436, 9.483, 19.063], [3.347, 2.603, 20.922], [6.873, 2.772, 18.83], [6.95, 1.461, 17.285], [1.602, 5.002, 22.942], [3.348, 0.076, 21.12], [8.598, 6.447, 21.423], [1.598, 2.561, 22.876], [7.771, 3.885, 16.208], [1.552, 4.42, 16.39], [8.599, 10.258, 22.94], [10.349, 5.331, 21.13], [6.903, 7.88, 18.81], [10.347, 9.111, 22.518], [1.435, 0.161, 17.283], [3.795, 7.352, 17.294], [5.098, 2.56, 22.878], [10.341, 2.607, 20.925], [0.368, 7.216, 15.594], [5.099, 5.001, 22.941], [10.388, 8.13, 18.868], [10.339, 7.858, 20.937], [8.596, 7.815, 22.898], [1.519, 1.663, 19.139], [6.847, 2.605, 20.923], [0.32, 4.397, 17.977], [8.598, 1.194, 21.408], [8.72, 5.387, 17.426], [5.101, 6.443, 21.419], [6.85, 3.854, 22.511], [8.603, 1.395, 19.314], [3.823, 8.445, 14.982], [8.559, 9.186, 19.196], [5.309, 0.062, 17.619], [3.348, 9.11, 22.515], [6.85, 5.33, 21.128], [1.6, 10.257, 22.937], [10.246, 2.711, 18.814], [5.097, 10.256, 22.938], [1.596, 7.815, 22.89], [8.6, 5.003, 22.944], [8.511, 0.071, 17.739], [4.944, 5.728, 17.37], [6.849, 9.109, 22.517], [4.727, 3.807, 14.669], [1.599, 6.444, 21.42], [6.849, 0.076, 21.123], [3.346, 7.854, 20.934], [3.359, 10.16, 17.614], [9.698, 7.185, 17.195], [5.079, 1.457, 19.177], [3.601, 10.396, 14.486], [6.936, 9.349, 17.222], [3.398, 2.835, 18.654], [7.009, 1.516, 12.749], [9.332, 3.021, 15.125], [1.639, 8.525, 16.465], [5.414, 7.998, 12.934], [2.288, 2.38, 16.778], [2.094, 6.196, 15.58], [6.191, 2.545, 15.332], [1.725, 1.977, 15.381], [1.757, 0.48, 15.21], [10.205, 7.618, 13.827], [10.083, 5.22, 15.726], [2.94, 7.698, 16.024], [4.933, 7.654, 14.336]]}, "structure_after_r2SCAN": {"cell_angstrom": [10.5, 10.5, 28.0], "elements": "O Si Si Si O O O Si O O O Si Si O Si O Si Si Si O Si O O Si O O O Si Si O O O O O Si O O Si O O Si O O O O Si O O Si O O O O Si O Si O O O Si Si O O Si O O O O O O O O O O O O O O O Hf O O O Hf O O O Hf O O Hf O Hf O O O O Hf O O O Hf O O Hf O O Hf Hf Hf O O O Hf O Hf O O O O O Hf Hf Hf Hf O O O Hf Hf O O Hf O O O Hf Hf Hf O Hf O O O O O In O In Be In O O O O In Be O O O Be Be", "tags": "001111000001101110010001101001100011101001111100110101001111100011011110122121111112121212212111211222211221211221212212121221111222122211212221111111111111111111", "positions_angstrom": [[3.377, 3.662, 5.734], [4.443, 4.417, 6.718], [7.212, 6.626, 8.861], [4.272, 2.005, 11.534], [4.916, 6.254, 14.901], [0.932, 6.265, 11.863], [4.053, 10.207, 8.182], [3.452, 9.07, 7.179], [10.32, 10.194, 5.547], [0.429, 7.787, 6.83], [9.6, 4.135, 7.045], [4.298, 8.777, 11.871], [5.04, 10.334, 9.471], [0.727, 4.237, 5.09], [4.775, 5.159, 13.684], [4.493, 1.146, 10.184], [10.006, 6.974, 12.306], [1.226, 7.245, 8.179], [0.24, 4.218, 8.164], [3.439, 5.55, 12.793], [5.361, 7.169, 6.662], [0.87, 9.965, 8.002], [9.397, 2.346, 5.056], [9.539, 8.409, 9.833], [0.869, 1.142, 9.842], [4.699, 8.564, 6.275], [8.658, 1.884, 9.693], [9.644, 3.925, 5.458], [10.428, 0.563, 8.677], [3.794, 10.212, 12.4], [9.242, 10.075, 9.488], [4.219, 6.012, 6.595], [7.773, 5.666, 7.689], [6.551, 6.678, 5.67], [1.413, 2.281, 10.894], [4.436, 3.524, 10.874], [9.906, 4.081, 9.528], [0.819, 9.331, 6.502], [5.127, 3.84, 17.822], [2.749, 7.837, 8.017], [1.814, 3.294, 5.936], [8.346, 7.761, 9.026], [2.622, 1.941, 11.919], [5.425, 1.85, 12.636], [6.166, 5.139, 12.756], [2.586, 6.328, 11.646], [6.019, 4.172, 6.325], [0.948, 5.666, 8.275], [7.832, 0.537, 10.09], [6.638, 0.118, 9.094], [9.992, 1.498, 7.424], [9.467, 8.224, 11.39], [1.41, 1.772, 5.526], [3.469, 4.179, 9.758], [2.364, 9.515, 6.051], [7.235, 5.285, 6.18], [2.951, 7.886, 11.58], [2.017, 3.435, 9.937], [0.501, 7.922, 9.449], [9.233, 3.12, 10.622], [7.388, 5.232, 11.716], [4.112, 3.984, 8.242], [5.928, 7.349, 8.19], [10.37, 1.303, 5.842], [6.948, 5.902, 10.281], [-0.02, 2.702, 11.595], [1.483, 3.366, 7.534], [7.56, 0.501, 11.624], [5.022, 9.037, 10.416], [7.952, 3.713, 11.389], [3.086, 5.699, 10.201], [8.346, 4.826, 5.063], [7.612, 1.871, 14.033], [2.953, 5.337, 20.932], [9.952, 0.086, 20.929], [9.772, 9.659, 16.981], [6.452, 7.864, 20.742], [4.87, 6.485, 19.073], [8.754, 5.927, 12.273], [2.759, 8.382, 18.695], [4.624, 0.84, 15.532], [2.79, 4.676, 17.511], [9.604, 1.702, 16.872], [9.953, 3.863, 22.318], [4.781, 9.1, 18.885], [8.201, 2.569, 22.689], [8.228, 6.623, 19.132], [1.202, 1.199, 21.212], [0.591, 3.139, 14.659], [4.702, 7.821, 22.697], [2.953, 3.861, 22.314], [8.114, 3.946, 18.679], [4.704, 1.198, 21.212], [6.578, 6.415, 17.126], [1.192, 6.964, 19.082], [1.028, 9.516, 18.869], [2.951, 2.61, 20.728], [6.512, 2.773, 18.646], [6.582, 1.467, 17.092], [1.206, 5.009, 22.748], [2.952, 0.083, 20.926], [8.202, 6.455, 21.229], [1.202, 2.569, 22.682], [7.461, 3.907, 16.002], [1.219, 4.427, 16.22], [8.203, 10.266, 22.746], [9.953, 5.339, 20.936], [6.515, 7.892, 18.622], [9.951, 9.118, 22.324], [1.049, 0.179, 17.09], [3.474, 7.361, 17.118], [4.702, 2.568, 22.684], [9.945, 2.614, 20.73], [0.062, 7.234, 15.496], [4.703, 5.008, 22.747], [10.0, 8.149, 18.689], [9.943, 7.866, 20.743], [8.2, 7.822, 22.704], [1.132, 1.67, 18.947], [6.451, 2.612, 20.729], [-0.022, 4.379, 17.798], [8.202, 1.202, 21.214], [8.348, 5.397, 17.239], [4.705, 6.45, 21.225], [6.454, 3.861, 22.317], [8.222, 1.397, 19.106], [3.469, 8.405, 14.776], [8.178, 9.212, 18.997], [4.926, 0.067, 17.444], [2.952, 9.117, 22.321], [6.454, 5.337, 20.934], [1.204, 10.264, 22.742], [9.864, 2.72, 18.64], [4.701, 10.264, 22.743], [1.2, 7.822, 22.696], [8.204, 5.01, 22.75], [8.136, 0.059, 17.52], [4.609, 5.722, 17.189], [6.453, 9.116, 22.323], [4.504, 3.79, 14.476], [1.203, 6.452, 21.226], [6.453, 0.084, 20.929], [2.95, 7.862, 20.74], [2.978, 10.196, 17.437], [9.316, 7.194, 17.031], [4.7, 1.477, 18.986], [3.245, 10.374, 14.334], [6.549, 9.345, 17.037], [3.017, 2.824, 18.477], [6.914, 1.398, 12.715], [9.064, 3.003, 15.026], [1.34, 8.528, 16.364], [5.264, 8.001, 12.884], [1.953, 2.376, 16.6], [1.782, 6.212, 15.441], [5.918, 2.482, 15.144], [1.427, 1.989, 15.191], [1.403, 0.491, 15.007], [10.112, 7.726, 13.697], [9.776, 5.25, 15.553], [2.614, 7.681, 15.86], [4.669, 7.654, 14.241]]}, "run_times": ["melt and quench of 2 cells with the learned potential PET-MAD, 64 runs (162 atoms): 2,107 to 5,176 s each on 4 vCPUs (AMD EPYC, Intel Xeon).", "r²SCAN relaxation, 128 runs (162 atoms): 114 to 849 s each on 16 vCPUs (AMD EPYC, Intel Xeon).", "HSE06 single point, 4 runs (162 atoms): 663 to 802 s each on 16 vCPUs (Intel Xeon)."]}